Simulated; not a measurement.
{"material": "amorphous Ge₃₈Sb₆Te₂₉Se₂₇", "family": "selector and phase-change alloys", "design": {"base": "Ge", "second": "Te", "second_percent": 29, "third": "Se", "third_percent": 27, "fourth": "Sb", "fourth_percent": 6}, "nominal_atomic_percent": {"Ge": 38.0, "Sb": 6.0, "Se": 27.0, "Te": 29.0}, "method": "One cell of this glass, which learned potentials quenched from the melt and DFT then relaxed. One cell's values scatter about the glass's. The melts were cooled under a load, which was chosen to bring six trial glasses near their measured densities. So fast a quench leaves more disorder than a real glass has, and the composition may really crystallise or unmix. VASP then calculated the cells in r²SCAN+rVV10 at one k-point, without spin. A cell counts as relaxed if no force is over 0.15 eV/Å. A learned potential proposes how the ions follow a strain or a field, and directions in which it slides are pinned. That can leave one cell's modulus a fifth too high. The moduli are Voigt's averages, an upper bound. Neighbours are counted within 0.4 Å of the sum of their covalent radii but not across four-membered rings, and their means are over the atoms. The mean bond length averages each kind of bond's median. The formation energy is from the elements' crystals and molecules, whose runs had their own cutoff and k-meshes, with no correction. The electrons' responses are plain r²SCAN's. The spectrum is of independent electrons on a finer mesh, with the empty bands raised by HSE06's shift. Tauc's line is fitted where α is 100,000 to 400,000 per cm. The index is at 1550 nm, from that spectrum alone. The index leaves out the defects' absorption, below the Tauc gap or under 0.25 eV in r²SCAN. A nearly gapless cell's index can be a fifth from the others'.", "check_against_measurements": {"summary": "Against measurements on chalcogenide films and glasses, this method's mean error, and its root-mean-square error in a change, were: density 3% low and 4% (32 cases, and 1 with no value); Young's modulus 14% low and 20% (32 cases); index 7% high and 11% (18 cases); dielectric constant κ 4% high and 24% (8 cases, and 2 with no value); Tauc gap 22% low and 29% (27 cases). Over amorphous materials of all sorts, they were 1% high and 2% for 50 bond lengths, and 1% high and 13% for 53 coordination numbers. Between like materials the Tauc gap did no better than predicting no change. There were too few cases to judge dielectric constant κ. No formation energy or thermal conductivity was compared.", "properties": {"density": {"bar": "met", "least_change_taken_as_resolved": "10%"}, "Young's modulus": {"bar": "missed, with an error in a change of 20%, against a bar of 13% and 44% for predicting no change", "least_change_taken_as_resolved": "22%"}, "refractive index": {"bar": "missed, with an error in a change of 11%, against a bar of 3.5% and 22% for predicting no change", "least_change_taken_as_resolved": "13%"}, "mean bond length": {"bar": "missed, with an error in a change of 2.7% among films, against a bar of 2% and 22% for predicting no change", "least_change_taken_as_resolved": "4%"}, "mean coordination number": {"bar": "missed, with an error in a change of 13% (15% among films), against a bar of 10% and 69% for predicting no change", "least_change_taken_as_resolved": "17%"}}, "failed": {"Tauc gap, between like materials": "an error in a change of 29%, against a bar of 9% and 24% for predicting no change"}}, "atoms_in_the_cell": {"Ge": 38, "Sb": 6, "Se": 27, "Te": 29}, "density_g_per_cm3": 5.05, "youngs_modulus_gpa": 24.839, "mean_coordination": 2.82, "mean_bond_length_angstrom": 2.572, "formation_energy_ev_per_atom": -0.052, "static_dielectric_constant": 23.955, "refractive_index": 3.973, "tauc_gap_ev": 0.591, "bulk_modulus_gpa": 18.632, "shear_modulus_gpa": 9.719, "electronic_dielectric_constant": 12.746, "hse06_gap_between_levels_at_gamma_ev": 0.858, "failures": [], "structure_from_the_learned_potential": {"cubic_cell_side_angstrom": 14.446, "positions_angstrom": {"Ge": [[2.515, 12.884, 11.362], [1.887, 5.617, 6.492], [7.869, 6.9, 3.725], [3.071, 6.4, 0.533], [6.056, 7.2, 9.629], [5.531, 10.653, 10.534], [2.096, 9.107, 5.791], [7.43, 14.166, 10.175], [0.793, 1.381, 10.738], [8.198, 4.299, 13.799], [13.085, 14.308, 2.659], [3.947, 7.988, 4.53], [1.419, 12.605, 4.999], [7.034, 1.872, 9.011], [1.302, 1.579, 6.116], [11.661, 5.781, 3.835], [13.222, 2.358, 14.236], [12.176, 10.339, 13.536], [14.074, 9.135, 10.966], [0.786, 3.518, 9.409], [5.867, 13.275, 13.621], [0.134, 9.24, 4.239], [1.883, 4.107, 0.477], [11.179, 1.742, 1.16], [9.106, 12.579, 9.318], [11.544, 7.909, 5.298], [7.159, 6.625, 0.387], [6.921, 1.222, 1.51], [9.083, 6.428, 7.276], [6.97, 2.52, 12.512], [4.253, 9.368, 13.566], [9.318, 4.809, 10.328], [1.892, 6.202, 11.664], [3.428, 7.132, 9.785], [13.886, 5.146, 5.65], [9.652, 8.517, 2.761], [6.793, 10.615, 3.188], [12.706, 7.528, 0.747]], "Sb": [[2.295, 1.886, 2.099], [4.039, 11.492, 2.921], [9.904, 10.234, 10.469], [6.815, 0.097, 5.178], [12.792, 12.956, 10.731], [10.225, 12.862, 5.81]], "Se": [[7.671, 9.26, 1.334], [10.79, 5.99, 8.902], [7.361, 13.39, 1.183], [12.028, 9.9, 1.386], [6.766, 5.96, 7.725], [6.531, 9.423, 8.795], [12.516, 10.092, 5.01], [2.473, 0.72, 12.257], [9.602, 8.643, 6.598], [8.279, 0.515, 12.227], [6.313, 5.63, 2.455], [11.16, 13.875, 1.006], [3.738, 5.681, 4.929], [5.688, 3.04, 10.575], [5.006, 6.622, 13.483], [1.106, 3.016, 4.048], [8.884, 2.769, 1.275], [6.001, 2.015, 3.52], [1.479, 7.616, 13.565], [12.202, 2.149, 3.213], [9.084, 3.025, 8.741], [0.303, 0.687, 0.733], [10.572, 6.371, 1.62], [13.962, 4.576, 0.232], [2.422, 11.232, 6.725], [13.061, 7.051, 6.956], [1.818, 7.753, 7.754]], "Te": [[6.398, 8.728, 5.19], [3.156, 9.637, 10.886], [4.999, 13.089, 9.761], [14.436, 6.978, 3.031], [2.741, 3.872, 12.449], [0.107, 11.168, 12.825], [5.409, 1.692, 7.023], [13.636, 2.921, 7.426], [3.551, 12.23, 0.257], [7.87, 12.058, 7.093], [6.771, 10.449, 12.797], [0.786, 11.334, 2.797], [12.826, 1.614, 11.718], [14.077, 5.588, 10.485], [3.093, 4.194, 8.381], [5.106, 1.861, 14.232], [10.526, 4.288, 12.576], [10.394, 12.028, 12.63], [11.859, 8.09, 12.278], [11.017, 14.273, 8.825], [3.422, 14.08, 4.306], [0.901, 13.634, 9.232], [7.808, 6.622, 11.476], [13.9, 14.037, 5.797], [9.412, 1.075, 5.319], [3.495, 8.577, 2.048], [12.466, 10.523, 9.146], [9.07, 4.932, 5.136], [9.257, 11.574, 3.477]]}}, "structure_relaxed_by_dft": {"cubic_cell_side_angstrom": 14.527, "positions_angstrom": {"Ge": [[2.509, 12.907, 11.02], [2.132, 5.938, 6.883], [7.853, 7.022, 3.829], [3.107, 6.356, 0.561], [6.138, 7.202, 9.819], [5.584, 10.737, 10.641], [1.591, 8.996, 5.896], [7.479, 14.18, 10.13], [0.919, 1.415, 10.818], [8.255, 4.365, 13.79], [12.879, 14.174, 2.606], [3.707, 8.191, 4.669], [1.276, 12.694, 4.934], [7.033, 1.822, 9.035], [1.34, 1.79, 5.96], [11.73, 5.814, 3.98], [13.253, 2.311, 14.372], [12.39, 10.293, 13.406], [14.309, 9.269, 10.686], [0.925, 3.544, 9.473], [5.83, 13.502, 13.562], [14.476, 9.37, 4.044], [1.876, 4.091, 0.534], [11.12, 1.672, 1.04], [9.182, 12.589, 9.316], [11.684, 7.921, 5.51], [7.157, 6.61, 0.458], [7.007, 1.222, 1.525], [9.113, 6.471, 7.359], [7.031, 2.498, 12.572], [4.727, 9.638, 13.993], [9.358, 4.772, 10.397], [1.964, 6.068, 11.822], [3.632, 7.094, 10.197], [14.294, 5.509, 5.918], [9.571, 8.678, 2.823], [6.785, 10.73, 3.261], [12.52, 7.511, 0.715]], "Sb": [[2.174, 1.884, 2.123], [4.062, 11.45, 2.981], [10.181, 10.183, 10.258], [6.939, 0.005, 5.231], [12.897, 13.063, 10.704], [10.383, 12.886, 5.901]], "Se": [[7.556, 9.349, 1.383], [10.832, 5.955, 8.943], [7.339, 13.481, 1.021], [12.026, 9.936, 1.164], [6.799, 6.03, 7.844], [6.563, 9.409, 8.959], [12.361, 10.125, 4.798], [2.524, 0.473, 12.275], [9.709, 8.691, 6.739], [8.191, 0.368, 12.285], [6.351, 5.668, 2.547], [11.152, 13.92, 0.652], [3.762, 5.858, 5.093], [5.687, 2.949, 10.649], [5.054, 6.447, 13.665], [0.975, 3.219, 3.936], [8.954, 2.812, 1.224], [6.289, 2.01, 3.608], [1.483, 7.499, 13.669], [11.938, 1.863, 3.22], [9.06, 3.022, 8.739], [0.212, 0.615, 0.792], [10.437, 6.473, 1.862], [14.039, 4.511, 0.275], [1.803, 11.219, 6.737], [13.333, 7.371, 7.195], [2.512, 7.952, 8.2]], "Te": [[6.273, 8.866, 5.218], [3.408, 9.552, 11.439], [5.062, 13.059, 9.543], [14.231, 7.027, 2.883], [2.738, 3.711, 12.62], [0.229, 11.128, 12.749], [5.377, 1.558, 7.065], [13.878, 3.144, 7.407], [3.658, 12.2, 0.291], [7.997, 11.985, 7.058], [7.013, 10.857, 12.806], [0.674, 11.514, 2.676], [13.02, 1.653, 11.797], [14.247, 5.539, 10.633], [3.261, 4.227, 8.572], [5.177, 1.998, 14.418], [10.646, 4.302, 12.621], [10.61, 11.992, 12.43], [12.131, 8.117, 12.009], [11.087, 14.372, 8.896], [3.545, 13.928, 4.392], [0.864, 13.941, 9.062], [7.947, 6.665, 11.611], [13.964, 14.403, 5.533], [9.461, 1.061, 5.912], [3.25, 8.488, 2.086], [12.663, 10.751, 8.909], [8.991, 4.999, 5.22], [9.112, 12.098, 3.452]]}}, "run_times": ["melt and quench on a learned NEP in LAMMPS, and an anneal on PET-MAD-S 1.6, 6 runs (100 atoms): 890 to 923 s each on 4 vCPUs (AMD EPYC).", "r²SCAN+rVV10 relaxation in VASP, 6 runs (100 atoms): 385 to 837 s each on 16 vCPUs (AMD EPYC, Intel Xeon).", "r²SCAN response to a field in VASP, 3 runs (100 atoms): 1,259 to 3,010 s each on 16 vCPUs (AMD EPYC, Intel Xeon).", "r²SCAN+rVV10 force constants in VASP, 3 runs (100 atoms): 415 to 658 s each on 16 vCPUs (AMD EPYC, Intel Xeon).", "r²SCAN+rVV10 elastic constants in VASP, 6 runs (100 atoms): 646 to 972 s each on 16 vCPUs (AMD EPYC, Intel Xeon).", "HSE06 levels in VASP, 4 runs (100 atoms): 211 to 248 s each on 16 vCPUs (AMD EPYC, Intel Xeon).", "r²SCAN optical spectrum in VASP, 4 runs (100 atoms): 418 to 793 s each on 16 vCPUs (AMD EPYC, Intel Xeon).", "r²SCAN response to a field in VASP, with no result: 63 s on 16 vCPUs (Intel Xeon)."]}